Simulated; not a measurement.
{"formula": "Li2Sn(OH)6·2H2O", "space_group": "P2_1/c", "property": "electric field gradients and quadrupole couplings", "method": {"name": "r²SCAN+rVV10", "program": "dft", "known_error": "In our tests on 74 crystals, 83 quadrupole couplings of various elements lay typically 10% from the measured ones, and within 25% four times in five, though small ones can be far off."}, "notes": ["The gradients are for atoms at rest. Vzz is the tensor's principal value of largest size. A coupling is the size of eQVzz/h, for the isotope's tabulated quadrupole moment Q (Stone, IAEA, INDC(NDS)-0833, 2021). A site's number counts its element's sites in the structure's order.", "Spin–orbit coupling is left out, which can move the gradients at and beside Sn. In our tests it moved some heavy elements' by next to nothing, and Bi's in Bi₂Se₃ by over half.", "Our tests had no ²H. Where water or a CH₃, NH₃ or NH₄ group turns, a measured coupling is an average, and can be far smaller.", "The remaining notes are on the crystal's structure and ground state.", "The gap in r²SCAN+rVV10 is typically 20 to 30% too narrow, by our tests."], "caution": "Some of these results are doubtful; see the notes after them.", "structure": {"cell": {"a": 6.043, "b": 10.284, "c": 5.957, "beta": 117.98}, "sites": [["Li", "4e", 0.3274, 0.0665, 0.655], ["Sn", "2a", 0, 0, 0], ["O", "4e", 0.0896, 0.1165, 0.7721], ["O", "4e", 0.2111, 0.1202, 0.3074], ["O", "4e", 0.3261, 0.6057, 0.6051], ["O", "4e", 0.3497, 0.6281, 0.1792], ["H", "4e", 0.0646, 0.6227, 0.8894], ["H", "4e", 0.1507, 0.2103, 0.2885], ["H", "4e", 0.3014, 0.6972, 0.6328], ["H", "4e", 0.3594, 0.6242, 0.3515], ["H", "4e", 0.477, 0.1314, 0.3036]], "relaxed_in": "r²SCAN+rVV10", "starting_structure": "a measured one from the Crystallography Open Database"}, "values": {"sites": {"Li": {"Vzz_1e21_V_per_m2": 0.133, "asymmetry": 0.07, "Vzz_axis": "towards a neighbouring O", "isotope": "7Li", "quadrupole_coupling_size_MHz": 0.129, "highest_NQR_line_MHz": 0.064}, "Sn": {"Vzz_1e21_V_per_m2": -3.17, "asymmetry": 0.94}, "O1": {"Vzz_1e21_V_per_m2": 9.7, "asymmetry": 0.93, "isotope": "17O", "quadrupole_coupling_size_MHz": 6.01, "highest_NQR_line_MHz": 1.61}, "O2": {"Vzz_1e21_V_per_m2": 10.0, "asymmetry": 0.69, "isotope": "17O", "quadrupole_coupling_size_MHz": 6.19, "highest_NQR_line_MHz": 1.72}, "O3": {"Vzz_1e21_V_per_m2": 9.94, "asymmetry": 0.76, "isotope": "17O", "quadrupole_coupling_size_MHz": 6.15, "highest_NQR_line_MHz": 1.69}, "O4": {"Vzz_1e21_V_per_m2": -10.4, "asymmetry": 0.96, "isotope": "17O", "quadrupole_coupling_size_MHz": 6.42, "highest_NQR_line_MHz": 1.71}, "H1": {"Vzz_1e21_V_per_m2": 3.55, "asymmetry": 0.07, "isotope": "2H", "quadrupole_coupling_size_MHz": 0.245, "highest_NQR_line_MHz": 0.188}, "H2": {"Vzz_1e21_V_per_m2": 3.4, "asymmetry": 0.05, "isotope": "2H", "quadrupole_coupling_size_MHz": 0.235, "highest_NQR_line_MHz": 0.179}, "H3": {"Vzz_1e21_V_per_m2": 3.58, "asymmetry": 0.05, "isotope": "2H", "quadrupole_coupling_size_MHz": 0.248, "highest_NQR_line_MHz": 0.189}, "H4": {"Vzz_1e21_V_per_m2": 2.64, "asymmetry": 0.08, "isotope": "2H", "quadrupole_coupling_size_MHz": 0.182, "highest_NQR_line_MHz": 0.14}, "H5": {"Vzz_1e21_V_per_m2": 2.55, "asymmetry": 0.09, "isotope": "2H", "quadrupole_coupling_size_MHz": 0.176, "highest_NQR_line_MHz": 0.136}}}, "ground_state": {"method": "r²SCAN+rVV10", "program": "dft", "energy_above_hull_meV_per_atom": 0, "magnetic_order": "none"}, "notes_on_the_results": {"notes": ["Among the atoms of Li, Vzz lies along 2 different directions.", "Where the asymmetry is near 1, Vzz's sign and axis say little."]}, "run_times": {"this_property": ["r²SCAN+rVV10 single point with electric field gradients (42 atoms, 132 k-points): 14 s on 16 vCPUs (AMD EPYC)."]}}